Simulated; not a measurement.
{"formula": "SnTcF6", "space_group": "R-3", "property": "Mössbauer parameters", "of": {"nucleus": "119Sn"}, "method": {"name": "r²SCAN", "program": "dft", "known_error": "In our tests its isomer shifts missed 27 measured ones by 0.12 mm/s on average, and its splittings were typically a quarter off, and too large for tin(II)."}, "notes": ["The parameters are for atoms at rest. Velocities are for the γ ray of 23.87 keV. The splitting has the sign of eQVzz, for the excited level's tabulated quadrupole moment Q of −132 mb (Stone, IAEA, INDC(NDS)-0833, 2021).", "The hyperfine field rests on the calculated magnetic order, leaves out its orbital and dipolar parts, and isn't given as a value. At Sb in Pd₂MnSb it was 15% too large (Phys. Rev. C 13, OSTI 7362589).", "The isomer shift is against CaSnO₃ or SnO₂, from the density at the nucleus by a straight line that is fitted to the measured shifts of 27 sites. How well it ranks similar crystals hasn't been tested.", "Spin–orbit coupling is left out, which can move the gradients at and beside Sn. In our tests it moved some heavy elements' by next to nothing, and Bi's in Bi₂Se₃ by over half.", "The gradients are those of the magnetic state, whose order, uneven filling of the orbitals or slight distortion can give a site a gradient or an asymmetry that the structure's symmetry forbids.", "The remaining notes are on the crystal's structure and ground state.", "r²SCAN can choose the wrong magnetic order, or give one to a crystal that really has none."], "caution": "The crystal's structure or ground state is in some doubt; see the notes after the results.", "structure": {"cell": {"a": 5.382, "c": 15.474}, "sites": [["Sn", "3a", 0, 0, 0], ["Tc", "3b", 0, 0, 0.5], ["F", "18f", 0.0002, 0.2928, 0.4262]], "relaxed_in": "r²SCAN", "starting_structure": "a guess, made by putting other elements into another crystal's structure, and relaxing or resizing it with learned potentials"}, "values": {"sites": {"Sn": {"isomer_shift_mm_per_s": 4.6, "quadrupole_splitting_mm_per_s": 0.16, "Vzz_1e21_V_per_m2": -1.92, "asymmetry": 0, "Vzz_axis": "along c", "contact_hyperfine_field_T": null}}}, "ground_state": {"method": "r²SCAN", "program": "dft", "energy_above_hull_meV_per_atom": 1, "magnetic_order": "antiferromagnetic"}, "notes_on_the_results": {"notes": ["At Sn the calculation gives a contact hyperfine field of zero.", "By Löwdin's projections, Sn's valence shell holds 1.93 s and 0.81 p electrons, of which the p orbital along the axis of Vzz holds 0.29 electrons, and the two across it 0.26 each on average. These counts move charge from anions to cations, so they compare only between sites with like neighbours, and to about 0.03 electron. In our tests an imbalance of under 0.2 electron followed the gradient poorly. In a few test crystals an s electron was worth about +3.6 mm/s of shift, and a p electron −0.4.", "The remaining notes are on the crystal's structure and ground state.", "Without a U, the gap in r²SCAN of a compound with moments on an open d shell can be several times too narrow."]}, "run_times": {"this_property": ["r²SCAN single point with electric field gradients (16 atoms, 196 k-points, spin-polarised): 19 s on 16 vCPUs (Intel Xeon).", "r²SCAN single point (16 atoms, 196 k-points, spin-polarised): 17 s on 16 vCPUs (Intel Xeon).", "Together these used 9.6 vCPU-minutes."]}}